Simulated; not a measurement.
{"formula": "La2Ag3In", "space_group": "Fmmm", "property": "electric field gradients and quadrupole couplings", "method": {"name": "r²SCAN", "program": "dft", "known_error": "In our tests on 74 crystals, 83 quadrupole couplings of various elements lay typically 10% from the measured ones, and within 25% four times in five, though small ones can be far off."}, "notes": ["The gradients are for atoms at rest. Vzz is the tensor's principal value of largest size. A coupling is the size of eQVzz/h, for the isotope's tabulated quadrupole moment Q (Stone, IAEA, INDC(NDS)-0833, 2021). A site's number counts its element's sites in the structure's order.", "Spin–orbit coupling is left out, which can move the gradients at and beside In. In our tests it moved some heavy elements' by next to nothing, and Bi's in Bi₂Se₃ by over half."], "caution": "Some of these results are doubtful; see the notes after them.", "structure": {"cell": {"a": 7.231, "b": 9.815, "c": 17.082}, "sites": [["La", "8f", 0.25, 0.25, 0.25], ["La", "8g", 0.2394, 0, 0], ["Ag", "8i", 0, 0, 0.1663], ["Ag", "16m", 0, 0.2495, 0.4174], ["In", "8i", 0, 0, 0.334]], "relaxed_in": "r²SCAN", "starting_structure": "a calculated one from the Alexandria database"}, "values": {"sites": {"La1": {"Vzz_1e21_V_per_m2": 9.35, "asymmetry": 0.22, "isotope": "139La", "quadrupole_coupling_size_MHz": 46.6, "highest_NQR_line_MHz": 9.94}, "La2": {"Vzz_1e21_V_per_m2": 11.5, "asymmetry": 0.3, "isotope": "139La", "quadrupole_coupling_size_MHz": 57.2, "highest_NQR_line_MHz": 12.1}, "Ag1": {"Vzz_1e21_V_per_m2": 8.44, "asymmetry": 0.25}, "Ag2": {"Vzz_1e21_V_per_m2": 13.6, "asymmetry": 0.25}, "In": {"Vzz_1e21_V_per_m2": 16.7, "asymmetry": 0.16, "Vzz_axis": "along a", "isotope": "115In", "quadrupole_coupling_size_MHz": 311, "highest_NQR_line_MHz": 51.7}}}, "ground_state": {"method": "r²SCAN", "program": "dft", "energy_above_hull_meV_per_atom": 42, "magnetic_order": "none"}, "notes_on_the_results": {"notes": ["By Löwdin's projections, In's p orbital along the axis of Vzz holds 0.75 electrons, and the two across it 0.90 each on average. These counts move charge from anions to cations, so they compare only between sites with like neighbours, and to about 0.03 electron. In our tests an imbalance of under 0.2 electron followed the gradient poorly.", "At La1, La2, Ag1 and Ag2, a coarser mesh of k-points may change the gradient by up to a quarter, or by 0.04 × 10²¹ V/m² where it is small."]}, "run_times": {"this_property": ["r²SCAN single point with electric field gradients, 2 runs (12 atoms): 14 s (300 k-points) and 25 s (720 k-points) on 16 vCPUs (AMD EPYC).", "r²SCAN single point (12 atoms, 300 k-points): 19 s on 16 vCPUs (AMD EPYC).", "Together these used 15 vCPU-minutes."]}}